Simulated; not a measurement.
{"formula": "Ag3Ga2AlSe6", "space_group": "I-4", "property": "large polarons", "method": {"name": "r²SCAN, by Fröhlich's model and Feynman's solution of it, from the band masses, the Born charges and the vibrations at Γ", "program": "dft", "known_error": "In our tests on six simple semiconductors and halides, the electrons' coupling lay within 20% of the value that follows from measurements in five (listed by Devreese, arXiv:cond-mat/0004497) and was half of it in CuCl (whose measured phonon we took from memory), and holes, edges of d or f bands and compounds of Pb, Bi or Po weren't tested."}, "notes": ["Spin–orbit coupling is left out. Where an edge is made of the levels of Se, other than s levels, it can change that carrier's mass severalfold, and the other values change with the mass.", "Masses are in electron masses, at the polar phonons' energy from each band edge, and α is the Fröhlich coupling. The model leaves out short-range forces, which can trap a carrier whatever its α.", "The remaining notes are on the crystal's structure and ground state.", "r²SCAN puts Cu's and Ag's filled d levels too high, so such a compound's gap is typically 0.6 to 1.1 eV too narrow, and can close."], "caution": "Some of these results are doubtful; see the notes after them.", "values": {"electron_frohlich_coupling": 0.315, "electron_polaron_binding_meV": 8.6, "electron_polaron_mass_m_e": 0.14, "hole_frohlich_coupling": 0.647, "hole_polaron_binding_meV": 18, "hole_polaron_mass_m_e": 0.57, "mean_longitudinal_polar_phonon_meV": 27}, "structure": {"cell": {"a": 6.013, "c": 32.902}, "sites": [["Ag", "2a", 0, 0, 0], ["Ag", "2c", 0, 0.5, 0.25], ["Ag", "4e", 0, 0, 0.3341], ["Ag", "4f", 0, 0.5, 0.5832], ["Ga", "2b", 0, 0, 0.5], ["Ga", "2d", 0, 0.5, 0.75], ["Ga", "4e", 0, 0, 0.1667], ["Al", "4f", 0, 0.5, 0.0832], ["Se", "8g", 0.2147, 0.2506, 0.1244], ["Se", "8g", 0.2151, 0.251, 0.4581], ["Se", "8g", 0.2182, 0.2505, 0.7918]], "relaxed_in": "r²SCAN", "starting_structure": "a guess, made by putting other elements into another crystal's structure, and relaxing or resizing it with learned potentials"}, "ground_state": {"method": "r²SCAN", "program": "dft", "energy_above_hull_meV_per_atom": 0, "magnetic_order": "none"}, "notes_on_the_results": {"notes": ["ε∞ is 7.13 and ε₀ is 9.81, and 1/ε∞ − 1/ε₀, as a mean over directions, is 0.0384. The longitudinal polar modes that screen most lie between 17 and 45 meV.", "Electrons, at Γ: the conductivity mass is 0.13, and α uses ⟨√m⟩² = 0.13. Summed over the polar modes, α is 0.31, and with a mean phonon of 27 meV the length √(ħ/2mω) is 33.4 Å. The polaron is bound by 8.6 meV, and its mass is 0.14.", "Holes, at Γ: the conductivity mass is 0.49, and α uses ⟨√m⟩² = 0.53. Summed over the polar modes, α is 0.65, and with a mean phonon of 27 meV the length √(ħ/2mω) is 16.3 Å. The polaron is bound by 17.6 meV, and its mass is 0.57. With the band's anisotropy, the coupling adds to the polaron's mass, to first order, as α = 0.87 would in a round band. By direction and band, the masses run from about 0.14 to 1.1 or more, so one mass stands for them only roughly.", "Each band within 0.12 eV of an edge is calculated out to 0.4 Å⁻¹ from it, and interpolated smoothly between the calculated directions. The conductivity mass is from the carriers' mean squared speed in those bands, by Boltzmann's weights. Their kT is set to two fifths of the phonons' energy, so that a parabolic band's current would be carried at that energy.", "For the coupling and the range of masses, a band is taken as a parabola in each direction, which understates α and the polaron's mass where it flattens further out. Where it doesn't reach the phonons' energy, the parabola is fitted where it comes nearest to that, and is rough. In the coupling, a split-off band counts by its Boltzmann factor at 300 K, or is left out if it's over 0.04 eV away and flat in some direction. A polaron's mass is the conductivity mass times the factor that Feynman's whole solution gives for the ellipsoid that best fits its band.", "With so narrow a calculated gap, ε∞ and a light band's mass can be far off, and the polarons' values with them."]}, "run_times": {"this_property": ["r²SCAN DFPT Γ-point phonons, permittivity and Born charges with their ground state (24 atoms, 49 k-points, further k-points of its own for the field's response): 4.4 min on 16 vCPUs (AMD EPYC).", "r²SCAN single point with band energies, 2 runs (24 atoms, 25 k-points): 18 s (bands at 15 k-points) and 32 s (bands at 49 k-points) on 16 vCPUs (AMD EPYC).", "r²SCAN single point with band energies (24 atoms, 25 k-points, bands at 169 k-points): 3.0 min on 16 vCPUs (Intel Xeon).", "Together these used 2.2 vCPU-hours."]}}